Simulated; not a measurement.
{"formula": "YHfCu6", "space_group": "Pmm2", "property": "orbital make-up of the electronic states", "method": {"name": "r²SCAN, with Löwdin's projections of the states", "program": "our DFT code", "known_error": "In our tests on 61 crystals, our DFT code and VASP agreed within 0.05 eV on a centre and 1 point on a share nine times in ten, but another choice of orbitals often changes a share by 10 to 60% of itself, and typically moves a centre by 0.1 eV, or by 0.3 for an early metal's d and 0.7 for a metal's p."}, "notes": ["Our DFT code projects the states on free atoms' orbitals, made orthogonal by Löwdin's method, and our own script averages over energy, so counts and shares are approximate.", "A shell's centre is the mean energy of the middle 80% of its filled states, over all its element's atoms, and its marks are the means around their 10% and 90% points. Its count includes its share of the bonds, so a formally empty shell has one too.", "Energies are from the Fermi level, and states are counted down to −12 eV, or −17 for Y 4d and Hf 5d. A shell may have gaps between its marks, so its centre is a mean and needn't be a level. Weight in a distant band can pull a mark far out, and the centre too.", "Densities of states are of both spins, and are converged to about 5%, except beside narrow peaks and in dips. Those at the Fermi level are averaged over about 0.1 eV, so beside a steep edge they take in its tail.", "The rest of the states lies in shells that aren't named, such as most elements' outer s, or in no orbital, as between the atoms. Most metals' empty p shells aren't projected on, so their neighbours' counts and shares take in part of that weight.", "The d shell of Y is wide enough to take in part of the neighbours' states, so its weight in the filled states and at the Fermi level can be too high.", "These states are calculated without spin–orbit coupling, which would split Hf 5d."], "structure": {"cell": {"a": 4.364, "b": 5.786, "c": 4.751}, "sites": [["Y", "1a", 0, 0, 0], ["Hf", "1d", 0.5, 0.5, 0.2954], ["Cu", "1b", 0, 0.5, 0.9599], ["Cu", "1c", 0.5, 0, 0.4083], ["Cu", "2g", 0, 0.2754, 0.4948], ["Cu", "2h", 0.5, 0.2834, 0.7944]], "relaxed_in": "r²SCAN", "starting_structure": "a calculated one from the Open Quantum Materials Database"}, "values": {"filled_shells": {"Y 4d": {"electrons_per_atom": 2.4, "centre_eV": -2.51, "lower_mark_eV": -5.1, "upper_mark_eV": -0.3}, "Hf 5d": {"electrons_per_atom": 3.4, "centre_eV": -2.55, "lower_mark_eV": -5.1, "upper_mark_eV": -0.3}, "Cu 3d": {"electrons_per_atom": 9.7, "centre_eV": -3.25, "lower_mark_eV": -4.4, "upper_mark_eV": -2.3}}, "states_at_the_fermi_level_per_eV_per_atom": 0.52, "mean_states_per_eV_per_atom_in_ranges_from_the_fermi_level": {"−1.5 to 0 eV": 0.49, "−0.3 to 0 eV": 0.52, "0 to 0.3 eV": 0.48, "0 to 1.5 eV": 0.41}, "shares_at_the_fermi_level_percent": {"Hf 5d": 34, "Y 4d": 18, "Cu 3d": 15, "the rest": 33}, "states_at_the_fermi_level_per_eV_per_atom_of_its_element": {"Y 4d": 0.73, "Hf 5d": 1.42, "Cu 3d": 0.1}}, "ground_state": {"method": "r²SCAN", "program": "our DFT code", "energy_above_hull_meV_per_atom": 64, "magnetic_order": "none"}, "notes_on_the_results": {"notes": ["Within 1.5 eV of the Fermi level the density of states, per eV and atom and averaged over about 0.1 eV, is highest (0.55) at the upper end of that range. Within 1.5 eV of the Fermi level it is lowest (0.34) at +0.55 eV."]}, "run_times": {"this_property": ["Our DFT code, r²SCAN single point with density of states (8 atoms, 384 k-points, 2,520-point k-mesh for the density of states): 54 s on 16 vCPUs (AMD EPYC)."]}}